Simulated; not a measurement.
{"formula": "ScNbGe", "space_group": "I4/mmm", "property": "magnetic moments under pressure", "method": {"name": "r²SCAN, from cells of slightly less and more volume with the shape and atoms relaxed, at 0 K", "program": "dft", "known_error": "In our tests of r²SCAN on three strongly magnetic metals, the net moment's fall with pressure was within 12% of the measured one in two of them, but three times too small in YFe₂, and in 29 crystals whose d ln m/d ln V was 1 or more, another meta-GGA found no magnetic order in half, and typically differed by a factor of two in the rest."}, "caution": "The crystal's structure or ground state is in some doubt; see the notes after the results.", "structure": {"cell": {"a": 3.886, "c": 14.991}, "sites": [["Sc", "4e", 0, 0, 0.1755], ["Nb", "4c", 0, 0.5, 0], ["Ge", "4e", 0, 0, 0.3653]], "relaxed_in": "r²SCAN", "starting_structure": "a calculated one from the Alexandria database"}, "values": {"log_moment_slope_with_log_volume": 0.12, "hydrostatic_bulk_modulus_GPa": 118}, "ground_state": {"method": "r²SCAN", "program": "dft", "energy_above_hull_meV_per_atom": 20, "magnetic_order": "antiferromagnetic"}, "notes_on_the_results": {"notes": ["With 2% less and more volume (steps of 0.02 in ln V), and the shape and atoms relaxed, in the same magnetic order, the pressure changes by +2.46 and −2.25 GPa, which is a bulk modulus of 118 GPa. Each 1% of volume changes a by 0.34% and c by 0.32%.", "The integral of the spin density's size, which is 0.14 μB per atom, changes by −0.35% when squeezed and by +0.14% when stretched, so d ln m/d ln V is 0.12.", "The remaining notes are on the crystal's structure and ground state.", "The crystal lies 20 meV per atom above another structure of this formula, one from OQMD in space group P4/nmm.", "DFT often gives a metal weak moments that the real one lacks, so this one's may not be real."]}, "run_times": {"this_property": ["r²SCAN relaxation in a fixed cell, 5 runs (12 atoms, 392 k-points, spin-polarised): from 24 s (1 step) to 80 s (2 steps) on 16 vCPUs (Intel Xeon), summing to 4.4 min."]}}